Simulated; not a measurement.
{"formula": "B2O3", "space_group": "P2_12_12_1", "property": "orbital make-up of the electronic states", "method": {"name": "r²SCAN, with Löwdin's projections of the states", "program": "our DFT code", "known_error": "In our tests on 61 crystals, our DFT code and VASP agreed within 0.05 eV on a centre and 1 point on a share nine times in ten, but another choice of orbitals often changes a share by 10 to 60% of itself, and typically moves a centre by 0.1 eV, or by 0.3 for an early metal's d and 0.7 for a metal's p."}, "notes": ["Our DFT code projects the states on free atoms' orbitals, made orthogonal by Löwdin's method, and our own script averages over energy, so counts and shares are approximate.", "A shell's centre is the mean energy of the middle 80% of its filled states, over all its element's atoms, and its marks are the means around their 10% and 90% points. Its count includes its share of the bonds, so a formally empty shell has one too.", "What a shell has below the lowest energy that is counted, as in the 2s bands of N, O and F, is left out, so its count can be short.", "Energies are from the valence-band top, and states are counted down to −12 eV. A shell may have gaps between its marks, so its centre is a mean and needn't be a level. Weight in a distant band can pull a mark far out, and the centre too.", "The shares of the highest filled and the lowest empty state are means over any states that are degenerate with them. Those within 0.3 eV can differ, since a flatter band nearby can outweigh that state.", "The remaining notes are on the crystal's structure and ground state.", "The gap in r²SCAN is typically 20 to 30% too narrow, by our tests."], "caution": "Some of these results are doubtful; see the notes after them.", "structure": {"cell": {"a": 4.194, "b": 4.319, "c": 7.913}, "sites": [["B", "4a", 0.0544, 0.0825, 0.0003], ["B", "4a", 0.0903, 0.5746, 0.8312], ["O", "4a", -0.0014, 0.9115, 0.8319], ["O", "4a", 0.0856, 0.4447, 0.3634], ["O", "4a", 0.0891, 0.8931, 0.5336]], "relaxed_in": "r²SCAN", "starting_structure": "a calculated one from the Open Quantum Materials Database"}, "values": {"filled_shells": {"B 2p": {"electrons_per_atom": 1.1, "centre_eV": -6.14, "lower_mark_eV": -8.7, "upper_mark_eV": -3.0}, "O 2p": {"electrons_per_atom": 4.9, "centre_eV": -3.96, "lower_mark_eV": -8.6, "upper_mark_eV": -0.5}}, "shares_within_0.3_eV_of_the_valence_band_top_percent": {"O 2p": 96, "B 2p": 2, "the rest": 2}, "shares_within_0.3_eV_of_the_conduction_band_bottom_percent": {"B 2p": 53, "O 2p": 6, "the rest": 41}, "shares_of_the_highest_filled_state_percent": {"O 2p": 97, "B 2p": 1, "the rest": 1}, "shares_of_the_lowest_empty_state_percent": {"B 2p": 64, "O 2p": 6, "the rest": 29}}, "ground_state": {"method": "r²SCAN", "program": "our DFT code", "energy_above_hull_meV_per_atom": 65, "magnetic_order": "none"}, "notes_on_the_results": {"notes": ["The rest of the states lies in shells that aren't named, such as most elements' outer s, or in no orbital, as between the atoms. At the conduction-band bottom it is so large that the named shells are a poor description.", "The remaining notes are on the crystal's structure and ground state.", "The crystal lies 65 meV per atom above another structure of this formula, a measured one (COD 1510796) in space group P3_121."]}, "run_times": {"this_property": ["Our DFT code, r²SCAN single point with density of states (20 atoms, 144 k-points, 1,183-point k-mesh for the density of states): 53 s on 16 vCPUs (Intel Xeon)."]}}